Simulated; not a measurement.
{"material": "amorphous HfO₂ on GaN", "family": "amorphous insulators on GaN and silicon carbide", "design": {"channel": "GaN", "host": "Hf", "guest": null, "share": 0.5, "nitrogen": 0}, "what": "one periodic stack of amorphous HfO₂ and GaN(0001), with two interfaces", "formula": "Ga120Hf35H18N120O79", "method": "Quenched from the melt with the learned potential PET-MAD, and partly relaxed in r²SCAN with the channel's inner planes held. The barriers use this stack's line-up, HSE06 edges for the channel, and dielectric-dependent PBE0 edges for the vibrating glass. The channel is two mirrored halves, whose backs are capped with hydrogen and face each other across a gap.", "check_against_measurements": {"summary": "Barriers for holes were compared with 18 photoemission values from three groups, mostly of simple oxides on GaN. A change of insulator within one group's values was 0.63 eV off, against 1.03 eV for predicting no change, but among the metal oxides alone it was hardly better than predicting no change. Barriers for electrons failed the same check (1.6 eV off, no better than no change), and oxynitrides, the interface's own dipole and the other properties are unchecked.", "properties": {"barrier for holes": {"bar": "missed, with an error in a change of 0.63 eV, where 0.5 was allowed and predicting no change gives 1.03", "least_change_taken_as_resolved": "0.65 eV"}}, "failed": {"barrier for electrons": "an error in a change of 1.63 eV, against a bar of 0.50 and 1.60 for predicting no change"}}, "caveats": ["The hybrid's gaps of these glasses can miss those of real films by about 2 eV either way. Silica's is 9.9 eV against a measured 8.9 (Afanas'ev and Stesmans, 2000), and MgO's barriers on GaN are 2.3 eV for holes and 0.1 for electrons, against a measured 1.2 and 2.8 (Supardan and colleagues, 2019)."], "caution": "Some of these results are doubtful; see the notes after them.", "against_photoemission": "In this design's mean, the barrier for holes is 0.26 eV above the median of 2 series of measurements (whose values span 1.3 eV).", "quench_ps": 13.8, "barriers_ev": {"electrons": 1.919, "holes": 1.163}, "r2scan_gap_at_one_k_point_ev": 2.045, "largest_force_left_ev_angstrom": 0.078, "structure_from_learned_potential": {"lattice_angstrom": [[9.567, 5.524, 0.0], [-9.567, 5.524, 0.0], [0.0, 0.0, 44.598]], "sites_fractional": [["Ga", 0.0065, 0.5054, 0.6286], ["Ga", 0.1711, 0.8394, 0.6295], ["Ga", 0.0058, 0.0088, 0.6295], ["Ga", 0.1761, 0.3472, 0.6281], ["Ga", 0.3409, 0.6801, 0.6289], ["Ga", 0.3367, 0.1717, 0.6278], ["Ga", 0.5072, 0.5073, 0.6299], ["Ga", 0.6725, 0.8413, 0.6295], ["Ga", 0.5033, 0.0046, 0.6269], ["Ga", 0.6737, 0.3439, 0.628], ["Ga", 0.839, 0.6716, 0.6307], ["Ga", 0.8412, 0.1728, 0.6307], ["N", 0.173, 0.6749, 0.6145], ["N", 0.3358, 0.0044, 0.614], ["N", 0.1724, 0.1765, 0.6147], ["N", 0.3428, 0.5115, 0.6151], ["N", 0.5073, 0.8412, 0.6136], ["N", 0.5032, 0.3399, 0.6147], ["N", 0.6729, 0.6732, 0.6159], ["N", 0.8394, 0.0063, 0.615], ["N", 0.674, 0.1745, 0.6156], ["N", 0.8396, 0.507, 0.6143], ["N", 0.0032, 0.8399, 0.6156], ["N", 0.0058, 0.3388, 0.6145], ["Ga", 0.1677, 0.6679, 0.571], ["Ga", 0.333, 0.9999, 0.5705], ["Ga", 0.167, 0.1677, 0.5709], ["Ga", 0.3349, 0.5017, 0.5711], ["Ga", 0.5009, 0.8338, 0.5704], ["Ga", 0.5003, 0.3344, 0.5708], ["Ga", 0.6678, 0.6677, 0.5716], ["Ga", 0.8341, 0.0009, 0.5713], ["Ga", 0.6685, 0.1679, 0.5712], ["Ga", 0.8345, 0.5013, 0.5708], ["Ga", 0.0001, 0.8339, 0.5715], ["Ga", 0.0003, 0.3337, 0.571], ["N", 0.0, 0.5, 0.5565], ["N", 0.1667, 0.8333, 0.5565], ["N", 0.0, 0.0, 0.5565], ["N", 0.1667, 0.3333, 0.5565], ["N", 0.3333, 0.6667, 0.5565], ["N", 0.3333, 0.1667, 0.5565], ["N", 0.5, 0.5, 0.5565], ["N", 0.6667, 0.8333, 0.5565], ["N", 0.5, 0.0, 0.5565], ["N", 0.6667, 0.3333, 0.5565], ["N", 0.8333, 0.6667, 0.5565], ["N", 0.8333, 0.1667, 0.5565], ["Ga", 0.0, 0.5, 0.5126], ["Ga", 0.1667, 0.8333, 0.5126], ["Ga", 0.0, 0.0, 0.5126], ["Ga", 0.1667, 0.3333, 0.5126], ["Ga", 0.3333, 0.6667, 0.5126], ["Ga", 0.3333, 0.1667, 0.5126], ["Ga", 0.5, 0.5, 0.5126], ["Ga", 0.6667, 0.8333, 0.5126], ["Ga", 0.5, 0.0, 0.5126], ["Ga", 0.6667, 0.3333, 0.5126], ["Ga", 0.8333, 0.6667, 0.5126], ["Ga", 0.8333, 0.1667, 0.5126], ["N", 0.1667, 0.6667, 0.4983], ["N", 0.3333, 1.0, 0.4983], ["N", 0.1667, 0.1667, 0.4983], ["N", 0.3333, 0.5, 0.4983], ["N", 0.5, 0.8333, 0.4983], ["N", 0.5, 0.3333, 0.4983], ["N", 0.6667, 0.6667, 0.4983], ["N", 0.8333, 1.0, 0.4983], ["N", 0.6667, 0.1667, 0.4983], ["N", 0.8333, 0.5, 0.4983], ["N", 0.0, 0.8333, 0.4983], ["N", 1.0, 0.3333, 0.4983], ["Ga", 0.1667, 0.6667, 0.4544], ["Ga", 0.3333, 1.0, 0.4544], ["Ga", 0.1667, 0.1667, 0.4544], ["Ga", 0.3333, 0.5, 0.4544], ["Ga", 0.5, 0.8333, 0.4544], ["Ga", 0.5, 0.3333, 0.4544], ["Ga", 0.6667, 0.6667, 0.4544], ["Ga", 0.8333, 1.0, 0.4544], ["Ga", 0.6667, 0.1667, 0.4544], ["Ga", 0.8333, 0.5, 0.4544], ["Ga", 0.0, 0.8333, 0.4544], ["Ga", 1.0, 0.3333, 0.4544], ["N", 0.0, 0.5, 0.4401], ["N", 0.1667, 0.8333, 0.4401], ["N", 0.0, 0.0, 0.4401], ["N", 0.1667, 0.3333, 0.4401], ["N", 0.3333, 0.6667, 0.4401], ["N", 0.3333, 0.1667, 0.4401], ["N", 0.5, 0.5, 0.4401], ["N", 0.6667, 0.8333, 0.4401], ["N", 0.5, 0.0, 0.4401], ["N", 0.6667, 0.3333, 0.4401], ["N", 0.8333, 0.6667, 0.4401], ["N", 0.8333, 0.1667, 0.4401], ["Ga", 0.0, 0.5, 0.3962], ["Ga", 0.1667, 0.8333, 0.3962], ["Ga", 0.0, 0.0, 0.3962], ["Ga", 0.1667, 0.3333, 0.3962], ["Ga", 0.3333, 0.6667, 0.3962], ["Ga", 0.3333, 0.1667, 0.3962], ["Ga", 0.5, 0.5, 0.3962], ["Ga", 0.6667, 0.8333, 0.3962], ["Ga", 0.5, 0.0, 0.3962], ["Ga", 0.6667, 0.3333, 0.3962], ["Ga", 0.8333, 0.6667, 0.3962], ["Ga", 0.8333, 0.1667, 0.3962], ["N", 0.1667, 0.6667, 0.3818], ["N", 0.3333, 1.0, 0.3818], ["N", 0.1667, 0.1667, 0.3818], ["N", 0.3333, 0.5, 0.3818], ["N", 0.5, 0.8333, 0.3818], ["N", 0.5, 0.3333, 0.3818], ["N", 0.6667, 0.6667, 0.3818], ["N", 0.8333, 1.0, 0.3818], ["N", 0.6667, 0.1667, 0.3818], ["N", 0.8333, 0.5, 0.3818], ["N", 0.0, 0.8333, 0.3818], ["N", 1.0, 0.3333, 0.3818], ["H", 0.3333, 1.0, 0.359], ["H", 0.1667, 0.1667, 0.359], ["H", 0.3333, 0.5, 0.359], ["H", 0.5, 0.8333, 0.359], ["H", 0.6667, 0.6667, 0.359], ["H", 0.6667, 0.1667, 0.359], ["H", 0.8333, 0.5, 0.359], ["H", 0.0, 0.8333, 0.359], ["H", 1.0, 0.3333, 0.359], ["Ga", 0.0044, 0.4957, 0.9988], ["Ga", 0.1594, 0.8235, 0.0007], ["Ga", 0.9955, 0.9958, 0.9993], ["Ga", 0.1608, 0.3248, 0.9979], ["Ga", 0.33, 0.6592, 0.0034], ["Ga", 0.3334, 0.1631, 0.0067], ["Ga", 0.4974, 0.4938, 0.9993], ["Ga", 0.6651, 0.8273, 0.0015], ["Ga", 0.5026, 0.9982, 0.0005], ["Ga", 0.6623, 0.3238, 0.0001], ["Ga", 0.8299, 0.6569, 0.001], ["Ga", 0.8307, 0.1626, 0.9976], ["N", 0.165, 0.6619, 0.0159], ["N", 0.3308, 0.9936, 0.0134], ["N", 0.1642, 0.1607, 0.0134], ["N", 0.3285, 0.4886, 0.0143], ["N", 0.4985, 0.8293, 0.015], ["N", 0.4993, 0.3284, 0.0157], ["N", 0.6634, 0.6596, 0.015], ["N", 0.831, 0.9978, 0.0141], ["N", 0.6675, 0.1625, 0.0148], ["N", 0.8336, 0.4914, 0.0133], ["N", 0.9944, 0.8299, 0.0144], ["N", 0.997, 0.3253, 0.0138], ["Ga", 0.1658, 0.6654, 0.0589], ["Ga", 0.3332, 0.9976, 0.0587], ["Ga", 0.1648, 0.1664, 0.0585], ["Ga", 0.3326, 0.4975, 0.058], ["Ga", 0.5003, 0.833, 0.0586], ["Ga", 0.5017, 0.3345, 0.0592], ["Ga", 0.6662, 0.6658, 0.0584], ["Ga", 0.833, 0.0006, 0.0579], ["Ga", 0.668, 0.1666, 0.0582], ["Ga", 0.8341, 0.4988, 0.0577], ["Ga", 0.9989, 0.8332, 0.0581], ["Ga", 0.9993, 0.3322, 0.0575], ["N", 0.0, 0.5, 0.0726], ["N", 0.1667, 0.8333, 0.0726], ["N", 0.0, 0.0, 0.0726], ["N", 0.1667, 0.3333, 0.0726], ["N", 0.3333, 0.6667, 0.0726], ["N", 0.3333, 0.1667, 0.0726], ["N", 0.5, 0.5, 0.0726], ["N", 0.6667, 0.8333, 0.0726], ["N", 0.5, 0.0, 0.0726], ["N", 0.6667, 0.3333, 0.0726], ["N", 0.8333, 0.6667, 0.0726], ["N", 0.8333, 0.1667, 0.0726], ["Ga", 0.0, 0.5, 0.1165], ["Ga", 0.1667, 0.8333, 0.1165], ["Ga", 0.0, 0.0, 0.1165], ["Ga", 0.1667, 0.3333, 0.1165], ["Ga", 0.3333, 0.6667, 0.1165], ["Ga", 0.3333, 0.1667, 0.1165], ["Ga", 0.5, 0.5, 0.1165], ["Ga", 0.6667, 0.8333, 0.1165], ["Ga", 0.5, 0.0, 0.1165], ["Ga", 0.6667, 0.3333, 0.1165], ["Ga", 0.8333, 0.6667, 0.1165], ["Ga", 0.8333, 0.1667, 0.1165], ["N", 0.1667, 0.6667, 0.1308], ["N", 0.3333, 1.0, 0.1308], ["N", 0.1667, 0.1667, 0.1308], ["N", 0.3333, 0.5, 0.1308], ["N", 0.5, 0.8333, 0.1308], ["N", 0.5, 0.3333, 0.1308], ["N", 0.6667, 0.6667, 0.1308], ["N", 0.8333, 1.0, 0.1308], ["N", 0.6667, 0.1667, 0.1308], ["N", 0.8333, 0.5, 0.1308], ["N", 0.0, 0.8333, 0.1308], ["N", 1.0, 0.3333, 0.1308], ["Ga", 0.1667, 0.6667, 0.1747], ["Ga", 0.3333, 1.0, 0.1747], ["Ga", 0.1667, 0.1667, 0.1747], ["Ga", 0.3333, 0.5, 0.1747], ["Ga", 0.5, 0.8333, 0.1747], ["Ga", 0.5, 0.3333, 0.1747], ["Ga", 0.6667, 0.6667, 0.1747], ["Ga", 0.8333, 1.0, 0.1747], ["Ga", 0.6667, 0.1667, 0.1747], ["Ga", 0.8333, 0.5, 0.1747], ["Ga", 0.0, 0.8333, 0.1747], ["Ga", 1.0, 0.3333, 0.1747], ["N", 0.0, 0.5, 0.1891], ["N", 0.1667, 0.8333, 0.1891], ["N", 0.0, 0.0, 0.1891], ["N", 0.1667, 0.3333, 0.1891], ["N", 0.3333, 0.6667, 0.1891], ["N", 0.3333, 0.1667, 0.1891], ["N", 0.5, 0.5, 0.1891], ["N", 0.6667, 0.8333, 0.1891], ["N", 0.5, 0.0, 0.1891], ["N", 0.6667, 0.3333, 0.1891], ["N", 0.8333, 0.6667, 0.1891], ["N", 0.8333, 0.1667, 0.1891], ["Ga", 0.0, 0.5, 0.2329], ["Ga", 0.1667, 0.8333, 0.2329], ["Ga", 0.0, 0.0, 0.2329], ["Ga", 0.1667, 0.3333, 0.2329], ["Ga", 0.3333, 0.6667, 0.2329], ["Ga", 0.3333, 0.1667, 0.2329], ["Ga", 0.5, 0.5, 0.2329], ["Ga", 0.6667, 0.8333, 0.2329], ["Ga", 0.5, 0.0, 0.2329], ["Ga", 0.6667, 0.3333, 0.2329], ["Ga", 0.8333, 0.6667, 0.2329], ["Ga", 0.8333, 0.1667, 0.2329], ["N", 0.1667, 0.6667, 0.2473], ["N", 0.3333, 1.0, 0.2473], ["N", 0.1667, 0.1667, 0.2473], ["N", 0.3333, 0.5, 0.2473], ["N", 0.5, 0.8333, 0.2473], ["N", 0.5, 0.3333, 0.2473], ["N", 0.6667, 0.6667, 0.2473], ["N", 0.8333, 1.0, 0.2473], ["N", 0.6667, 0.1667, 0.2473], ["N", 0.8333, 0.5, 0.2473], ["N", 0.0, 0.8333, 0.2473], ["N", 1.0, 0.3333, 0.2473], ["H", 0.3333, 1.0, 0.2702], ["H", 0.1667, 0.1667, 0.2702], ["H", 0.3333, 0.5, 0.2702], ["H", 0.5, 0.8333, 0.2702], ["H", 0.6667, 0.6667, 0.2702], ["H", 0.6667, 0.1667, 0.2702], ["H", 0.8333, 0.5, 0.2702], ["H", 0.0, 0.8333, 0.2702], ["H", 1.0, 0.3333, 0.2702], ["O", 0.658, 0.6514, 0.7285], ["O", 0.782, 0.3879, 0.9147], ["O", 0.4995, 0.008, 0.6685], ["O", 0.851, 0.5351, 0.7214], ["O", 0.3481, 0.2554, 0.7774], ["Hf", 0.3742, 0.5538, 0.694], ["O", 0.9771, 0.5952, 0.8651], ["O", 0.0302, 0.8421, 0.7215], ["O", 0.5466, 0.6147, 0.792], ["O", 0.9043, 0.0456, 0.8482], ["O", 0.3404, 0.1521, 0.6694], ["O", 0.4646, 0.7298, 0.7232], ["O", 0.6914, 0.7965, 0.8622], ["O", 0.076, 0.7642, 0.7842], ["O", 0.1998, 0.3781, 0.6709], ["O", 0.7549, 0.3435, 0.8566], ["Hf", 0.6996, 0.9899, 0.8695], ["Hf", 0.9662, 0.8315, 0.7627], ["Hf", 0.4943, 0.8229, 0.9383], ["O", 0.1522, 0.1509, 0.7226], ["O", 0.9896, 0.2458, 0.7348], ["O", 0.4862, 0.8159, 0.789], ["O", 0.3462, 0.6509, 0.9624], ["Hf", 0.2543, 0.1123, 0.8136], ["O", 0.3431, 0.0167, 0.7887], ["Hf", 0.6107, 0.7613, 0.7561], ["O", 0.6846, 0.0976, 0.8327], ["O", 0.4914, 0.8776, 0.8539], ["Hf", 0.5418, 0.5979, 0.8788], ["O", 0.116, 0.7797, 0.9621], ["Hf", 0.1386, 0.7907, 0.9197], ["O", 0.7059, 0.9533, 0.7355], ["O", 0.8404, 0.6519, 0.672], ["O", 0.8643, 0.7254, 0.8333], ["O", 0.6828, 0.6551, 0.9122], ["O", 0.828, 0.1665, 0.9551], ["O", 0.4174, 0.6465, 0.9059], ["Hf", 0.6834, 0.5226, 0.7013], ["O", 0.8059, 0.6378, 0.9597], ["O", 0.2467, 0.7037, 0.8275], ["O", 0.504, 0.1625, 0.8946], ["Hf", 0.0241, 0.6571, 0.6952], ["O", 0.959, 0.5207, 0.8085], ["Hf", 0.6477, 0.466, 0.9337], ["Hf", 0.6973, 0.5739, 0.8081], ["O", 0.6354, 0.1215, 0.7156], ["O", 0.1562, 0.8433, 0.6712], ["O", 0.3011, 0.2316, 0.8554], ["O", 0.8335, 0.9506, 0.9055], ["Hf", 0.3608, 0.619, 0.8079], ["O", 0.8199, 0.6256, 0.7715], ["O", 0.9826, 0.3289, 0.8461], ["Hf", 0.3171, 0.7228, 0.8737], ["Hf", 0.5629, 0.3121, 0.8579], ["Hf", 0.9606, 0.5547, 0.762], ["O", 0.0432, 0.0469, 0.6708], ["O", 0.1422, 0.304, 0.9558], ["Hf", 0.6669, 0.1736, 0.9273], ["O", 0.2329, 0.9971, 0.9213], ["O", 0.1097, 0.6244, 0.7316], ["O", 0.8064, 0.8636, 0.7804], ["Hf", 0.9154, 0.8762, 0.8684], ["O", 0.6034, 0.119, 0.7773], ["O", 0.052, 0.4931, 0.9596], ["O", 0.0243, 0.5204, 0.6687], ["O", 0.0989, 0.3387, 0.9004], ["O", 0.3692, 0.704, 0.67], ["O", 0.5139, 0.519, 0.6729], ["O", 0.1031, 0.953, 0.8405], ["O", 0.1314, 0.5831, 0.9026], ["Hf", 0.044, 0.2144, 0.6927], ["O", 0.6051, 0.974, 0.9082], ["Hf", 0.4917, 0.9821, 0.8122], ["O", 0.3039, 0.431, 0.7292], ["O", 0.0806, 0.0263, 0.78], ["Hf", 0.109, 0.2424, 0.8598], ["Hf", 0.294, 0.0587, 0.8815], ["O", 0.8315, 0.3496, 0.766], ["Hf", 0.8174, 0.311, 0.8142], ["O", 0.5033, 0.4619, 0.9598], ["Hf", 0.1964, 0.298, 0.7594], ["Hf", 0.9346, 0.4136, 0.8835], ["Hf", 0.5188, 0.1821, 0.691], ["Hf", 0.4672, 0.178, 0.7589], ["O", 0.8761, 0.1794, 0.6712], ["O", 0.2177, 0.8469, 0.8705], ["O", 0.082, 0.0952, 0.89], ["Hf", 0.9724, 0.1496, 0.9262], ["O", 0.6739, 0.8657, 0.6701], ["O", 0.2254, 0.4615, 0.7849], ["O", 0.9621, 0.7981, 0.9047], ["O", 0.6276, 0.2923, 0.9595], ["O", 0.6634, 0.8174, 0.9596], ["O", 0.3666, 0.5732, 0.8515], ["Hf", 0.1779, 0.0121, 0.6979], ["Hf", 0.1968, 0.4968, 0.9355], ["O", 0.5265, 0.0002, 0.9598], ["O", 0.867, 0.1643, 0.7893], ["Hf", 0.8285, 0.8116, 0.9374], ["O", 0.5737, 0.4976, 0.8446], ["O", 0.426, 0.1128, 0.8386], ["Hf", 0.5677, 0.9065, 0.6971], ["O", 0.3351, 0.8184, 0.9156], ["O", 0.358, 0.0618, 0.7238], ["O", 0.5591, 0.329, 0.7254], ["O", 0.8296, 0.1852, 0.8972], ["O", 0.1273, 0.2123, 0.8144], ["Hf", 0.783, 0.1638, 0.747], ["O", 0.9719, 0.0002, 0.9576], ["Hf", 0.0637, 0.7172, 0.8311], ["O", 0.6537, 0.3551, 0.6693], ["O", 0.5284, 0.4108, 0.8957], ["O", 0.6505, 0.3683, 0.8088], ["Hf", 0.93, 0.043, 0.8037]]}, "structure_after_r2scan": {"lattice_angstrom": [[9.567, 5.524, 0.0], [-9.567, 5.524, 0.0], [0.0, 0.0, 44.598]], "sites_fractional": [["Ga", 0.007, 0.5055, 0.6284], ["Ga", 0.172, 0.839, 0.6295], ["Ga", 0.0085, 0.0102, 0.63], ["Ga", 0.1785, 0.3483, 0.6279], ["Ga", 0.3432, 0.6775, 0.6297], ["Ga", 0.3374, 0.1715, 0.6278], ["Ga", 0.5054, 0.5057, 0.6285], ["Ga", 0.6735, 0.8416, 0.6296], ["Ga", 0.5034, 0.0041, 0.6266], ["Ga", 0.6736, 0.343, 0.6279], ["Ga", 0.8382, 0.6719, 0.6299], ["Ga", 0.8456, 0.1746, 0.6315], ["N", 0.1756, 0.675, 0.6149], ["N", 0.336, 0.0041, 0.6138], ["N", 0.1738, 0.1767, 0.6145], ["N", 0.3438, 0.5122, 0.614], ["N", 0.5079, 0.8407, 0.6138], ["N", 0.5039, 0.3385, 0.6142], ["N", 0.6726, 0.6735, 0.6154], ["N", 0.8413, 0.0069, 0.6154], ["N", 0.6759, 0.1742, 0.6161], ["N", 0.8395, 0.5068, 0.6142], ["N", 0.0045, 0.8404, 0.6158], ["N", 0.0075, 0.3401, 0.6143], ["Ga", 0.1683, 0.668, 0.5713], ["Ga", 0.333, 0.9999, 0.5705], ["Ga", 0.1672, 0.1678, 0.571], ["Ga", 0.3347, 0.5019, 0.5707], ["Ga", 0.5008, 0.8335, 0.5707], ["Ga", 0.5002, 0.334, 0.5707], ["Ga", 0.6678, 0.6679, 0.5714], ["Ga", 0.8345, 0.0011, 0.5716], ["Ga", 0.669, 0.168, 0.5715], ["Ga", 0.8344, 0.5012, 0.5709], ["Ga", 0.0003, 0.8343, 0.5716], ["Ga", 0.0005, 0.3338, 0.571], ["N", 0.0, 0.5, 0.5565], ["N", 0.1667, 0.8333, 0.5565], ["N", 0.0, 0.0, 0.5565], ["N", 0.1667, 0.3333, 0.5565], ["N", 0.3333, 0.6667, 0.5565], ["N", 0.3333, 0.1667, 0.5565], ["N", 0.5, 0.5, 0.5565], ["N", 0.6667, 0.8333, 0.5565], ["N", 0.5, 0.0, 0.5565], ["N", 0.6667, 0.3333, 0.5565], ["N", 0.8333, 0.6667, 0.5565], ["N", 0.8333, 0.1667, 0.5565], ["Ga", 0.0, 0.5, 0.5126], ["Ga", 0.1667, 0.8333, 0.5126], ["Ga", 0.0, 0.0, 0.5126], ["Ga", 0.1667, 0.3333, 0.5126], ["Ga", 0.3333, 0.6667, 0.5126], ["Ga", 0.3333, 0.1667, 0.5126], ["Ga", 0.5, 0.5, 0.5126], ["Ga", 0.6667, 0.8333, 0.5126], ["Ga", 0.5, 0.0, 0.5126], ["Ga", 0.6667, 0.3333, 0.5126], ["Ga", 0.8333, 0.6667, 0.5126], ["Ga", 0.8333, 0.1667, 0.5126], ["N", 0.1667, 0.6667, 0.4983], ["N", 0.3333, 1.0, 0.4983], ["N", 0.1667, 0.1667, 0.4983], ["N", 0.3333, 0.5, 0.4983], ["N", 0.5, 0.8333, 0.4983], ["N", 0.5, 0.3333, 0.4983], ["N", 0.6667, 0.6667, 0.4983], ["N", 0.8333, 1.0, 0.4983], ["N", 0.6667, 0.1667, 0.4983], ["N", 0.8333, 0.5, 0.4983], ["N", 0.0, 0.8333, 0.4983], ["N", 1.0, 0.3333, 0.4983], ["Ga", 0.1667, 0.6667, 0.4544], ["Ga", 0.3333, 1.0, 0.4544], ["Ga", 0.1667, 0.1667, 0.4544], ["Ga", 0.3333, 0.5, 0.4544], ["Ga", 0.5, 0.8333, 0.4544], ["Ga", 0.5, 0.3333, 0.4544], ["Ga", 0.6667, 0.6667, 0.4544], ["Ga", 0.8333, 1.0, 0.4544], ["Ga", 0.6667, 0.1667, 0.4544], ["Ga", 0.8333, 0.5, 0.4544], ["Ga", 0.0, 0.8333, 0.4544], ["Ga", 1.0, 0.3333, 0.4544], ["N", 0.0, 0.5, 0.4401], ["N", 0.1667, 0.8333, 0.4401], ["N", 0.0, 0.0, 0.4401], ["N", 0.1667, 0.3333, 0.4401], ["N", 0.3333, 0.6667, 0.4401], ["N", 0.3333, 0.1667, 0.4401], ["N", 0.5, 0.5, 0.4401], ["N", 0.6667, 0.8333, 0.4401], ["N", 0.5, 0.0, 0.4401], ["N", 0.6667, 0.3333, 0.4401], ["N", 0.8333, 0.6667, 0.4401], ["N", 0.8333, 0.1667, 0.4401], ["Ga", 0.0, 0.5, 0.3962], ["Ga", 0.1667, 0.8333, 0.3962], ["Ga", 0.0, 0.0, 0.3962], ["Ga", 0.1667, 0.3333, 0.3962], ["Ga", 0.3333, 0.6667, 0.3962], ["Ga", 0.3333, 0.1667, 0.3962], ["Ga", 0.5, 0.5, 0.3962], ["Ga", 0.6667, 0.8333, 0.3962], ["Ga", 0.5, 0.0, 0.3962], ["Ga", 0.6667, 0.3333, 0.3962], ["Ga", 0.8333, 0.6667, 0.3962], ["Ga", 0.8333, 0.1667, 0.3962], ["N", 0.1667, 0.6667, 0.3818], ["N", 0.3333, 1.0, 0.3818], ["N", 0.1667, 0.1667, 0.3818], ["N", 0.3333, 0.5, 0.3818], ["N", 0.5, 0.8333, 0.3818], ["N", 0.5, 0.3333, 0.3818], ["N", 0.6667, 0.6667, 0.3818], ["N", 0.8333, 1.0, 0.3818], ["N", 0.6667, 0.1667, 0.3818], ["N", 0.8333, 0.5, 0.3818], ["N", 0.0, 0.8333, 0.3818], ["N", 1.0, 0.3333, 0.3818], ["H", 0.3333, 1.0, 0.359], ["H", 0.1667, 0.1667, 0.359], ["H", 0.3333, 0.5, 0.359], ["H", 0.5, 0.8333, 0.359], ["H", 0.6667, 0.6667, 0.359], ["H", 0.6667, 0.1667, 0.359], ["H", 0.8333, 0.5, 0.359], ["H", 0.0, 0.8333, 0.359], ["H", 1.0, 0.3333, 0.359], ["Ga", 0.0008, 0.496, 0.9968], ["Ga", 0.1535, 0.8218, 0.0001], ["Ga", 0.9903, 0.9937, 0.9992], ["Ga", 0.1567, 0.3247, 0.999], ["Ga", 0.3258, 0.6562, 0.0029], ["Ga", 0.3303, 0.1632, 0.0063], ["Ga", 0.492, 0.4919, 0.0001], ["Ga", 0.6602, 0.8264, 0.0008], ["Ga", 0.4964, 0.9953, 0.9998], ["Ga", 0.6604, 0.3238, 0.9997], ["Ga", 0.826, 0.6561, 0.0001], ["Ga", 0.8258, 0.1621, 0.9987], ["N", 0.1613, 0.6605, 0.0152], ["N", 0.3257, 0.9922, 0.0132], ["N", 0.1602, 0.1591, 0.0135], ["N", 0.3246, 0.4876, 0.0151], ["N", 0.4939, 0.8276, 0.0147], ["N", 0.4975, 0.3274, 0.0158], ["N", 0.6597, 0.6592, 0.0147], ["N", 0.8265, 0.9964, 0.0142], ["N", 0.6609, 0.1601, 0.0147], ["N", 0.8311, 0.4916, 0.0128], ["N", 0.9894, 0.8285, 0.0145], ["N", 0.9927, 0.327, 0.014], ["Ga", 0.1652, 0.665, 0.0583], ["Ga", 0.3325, 0.9974, 0.0584], ["Ga", 0.1642, 0.1661, 0.0585], ["Ga", 0.3323, 0.4979, 0.0584], ["Ga", 0.4997, 0.8328, 0.0583], ["Ga", 0.5015, 0.3343, 0.0592], ["Ga", 0.6661, 0.666, 0.0581], ["Ga", 0.8323, 0.0002, 0.0579], ["Ga", 0.6668, 0.1662, 0.0581], ["Ga", 0.8341, 0.4989, 0.0573], ["Ga", 0.998, 0.8329, 0.058], ["Ga", 0.9987, 0.3331, 0.0575], ["N", 0.0, 0.5, 0.0726], ["N", 0.1667, 0.8333, 0.0726], ["N", 0.0, 0.0, 0.0726], ["N", 0.1667, 0.3333, 0.0726], ["N", 0.3333, 0.6667, 0.0726], ["N", 0.3333, 0.1667, 0.0726], ["N", 0.5, 0.5, 0.0726], ["N", 0.6667, 0.8333, 0.0726], ["N", 0.5, 0.0, 0.0726], ["N", 0.6667, 0.3333, 0.0726], ["N", 0.8333, 0.6667, 0.0726], ["N", 0.8333, 0.1667, 0.0726], ["Ga", 0.0, 0.5, 0.1165], ["Ga", 0.1667, 0.8333, 0.1165], ["Ga", 0.0, 0.0, 0.1165], ["Ga", 0.1667, 0.3333, 0.1165], ["Ga", 0.3333, 0.6667, 0.1165], ["Ga", 0.3333, 0.1667, 0.1165], ["Ga", 0.5, 0.5, 0.1165], ["Ga", 0.6667, 0.8333, 0.1165], ["Ga", 0.5, 0.0, 0.1165], ["Ga", 0.6667, 0.3333, 0.1165], ["Ga", 0.8333, 0.6667, 0.1165], ["Ga", 0.8333, 0.1667, 0.1165], ["N", 0.1667, 0.6667, 0.1308], ["N", 0.3333, 1.0, 0.1308], ["N", 0.1667, 0.1667, 0.1308], ["N", 0.3333, 0.5, 0.1308], ["N", 0.5, 0.8333, 0.1308], ["N", 0.5, 0.3333, 0.1308], ["N", 0.6667, 0.6667, 0.1308], ["N", 0.8333, 1.0, 0.1308], ["N", 0.6667, 0.1667, 0.1308], ["N", 0.8333, 0.5, 0.1308], ["N", 0.0, 0.8333, 0.1308], ["N", 1.0, 0.3333, 0.1308], ["Ga", 0.1667, 0.6667, 0.1747], ["Ga", 0.3333, 1.0, 0.1747], ["Ga", 0.1667, 0.1667, 0.1747], ["Ga", 0.3333, 0.5, 0.1747], ["Ga", 0.5, 0.8333, 0.1747], ["Ga", 0.5, 0.3333, 0.1747], ["Ga", 0.6667, 0.6667, 0.1747], ["Ga", 0.8333, 1.0, 0.1747], ["Ga", 0.6667, 0.1667, 0.1747], ["Ga", 0.8333, 0.5, 0.1747], ["Ga", 0.0, 0.8333, 0.1747], ["Ga", 1.0, 0.3333, 0.1747], ["N", 0.0, 0.5, 0.1891], ["N", 0.1667, 0.8333, 0.1891], ["N", 0.0, 0.0, 0.1891], ["N", 0.1667, 0.3333, 0.1891], ["N", 0.3333, 0.6667, 0.1891], ["N", 0.3333, 0.1667, 0.1891], ["N", 0.5, 0.5, 0.1891], ["N", 0.6667, 0.8333, 0.1891], ["N", 0.5, 0.0, 0.1891], ["N", 0.6667, 0.3333, 0.1891], ["N", 0.8333, 0.6667, 0.1891], ["N", 0.8333, 0.1667, 0.1891], ["Ga", 0.0, 0.5, 0.2329], ["Ga", 0.1667, 0.8333, 0.2329], ["Ga", 0.0, 0.0, 0.2329], ["Ga", 0.1667, 0.3333, 0.2329], ["Ga", 0.3333, 0.6667, 0.2329], ["Ga", 0.3333, 0.1667, 0.2329], ["Ga", 0.5, 0.5, 0.2329], ["Ga", 0.6667, 0.8333, 0.2329], ["Ga", 0.5, 0.0, 0.2329], ["Ga", 0.6667, 0.3333, 0.2329], ["Ga", 0.8333, 0.6667, 0.2329], ["Ga", 0.8333, 0.1667, 0.2329], ["N", 0.1667, 0.6667, 0.2473], ["N", 0.3333, 1.0, 0.2473], ["N", 0.1667, 0.1667, 0.2473], ["N", 0.3333, 0.5, 0.2473], ["N", 0.5, 0.8333, 0.2473], ["N", 0.5, 0.3333, 0.2473], ["N", 0.6667, 0.6667, 0.2473], ["N", 0.8333, 1.0, 0.2473], ["N", 0.6667, 0.1667, 0.2473], ["N", 0.8333, 0.5, 0.2473], ["N", 0.0, 0.8333, 0.2473], ["N", 1.0, 0.3333, 0.2473], ["H", 0.3333, 1.0, 0.2702], ["H", 0.1667, 0.1667, 0.2702], ["H", 0.3333, 0.5, 0.2702], ["H", 0.5, 0.8333, 0.2702], ["H", 0.6667, 0.6667, 0.2702], ["H", 0.6667, 0.1667, 0.2702], ["H", 0.8333, 0.5, 0.2702], ["H", 0.0, 0.8333, 0.2702], ["H", 1.0, 0.3333, 0.2702], ["O", 0.5869, 0.6115, 0.7246], ["O", 0.7117, 0.3649, 0.9045], ["O", 0.4923, 0.002, 0.668], ["O", 0.8401, 0.5415, 0.7203], ["O", 0.3392, 0.2548, 0.7773], ["Hf", 0.391, 0.5567, 0.6975], ["O", 0.9435, 0.5832, 0.8638], ["O", 0.0272, 0.8437, 0.7219], ["O", 0.5394, 0.6079, 0.7931], ["O", 0.8896, 0.0356, 0.8483], ["O", 0.3429, 0.15, 0.6692], ["O", 0.4467, 0.7326, 0.7256], ["O", 0.6784, 0.7862, 0.8623], ["O", 0.0613, 0.7548, 0.7837], ["O", 0.2119, 0.3824, 0.6691], ["O", 0.7243, 0.3222, 0.8487], ["Hf", 0.6825, 0.9736, 0.8687], ["Hf", 0.9626, 0.836, 0.7629], ["Hf", 0.4746, 0.8084, 0.9372], ["O", 0.1577, 0.1468, 0.7232], ["O", 0.9845, 0.2261, 0.7351], ["O", 0.4735, 0.806, 0.7884], ["O", 0.3313, 0.6363, 0.9621], ["Hf", 0.2513, 0.111, 0.8131], ["O", 0.3472, 0.0241, 0.7887], ["Hf", 0.5949, 0.7535, 0.7562], ["O", 0.6731, 0.0785, 0.8313], ["O", 0.4718, 0.8585, 0.8531], ["Hf", 0.5256, 0.5841, 0.8771], ["O", 0.0926, 0.7694, 0.9626], ["Hf", 0.1119, 0.7702, 0.9199], ["O", 0.6966, 0.9384, 0.7342], ["O", 0.8336, 0.6526, 0.6713], ["O", 0.8546, 0.7254, 0.8304], ["O", 0.6597, 0.6468, 0.9125], ["O", 0.8105, 0.1595, 0.9569], ["O", 0.4016, 0.6351, 0.9047], ["Hf", 0.6703, 0.5144, 0.6987], ["O", 0.7877, 0.6314, 0.9592], ["O", 0.2214, 0.6789, 0.827], ["O", 0.471, 0.1376, 0.8986], ["Hf", 0.0165, 0.6586, 0.6945], ["O", 0.9134, 0.5042, 0.8064], ["Hf", 0.6217, 0.4608, 0.9339], ["Hf", 0.6849, 0.5588, 0.8062], ["O", 0.6385, 0.1139, 0.7132], ["O", 0.1558, 0.8419, 0.6713], ["O", 0.2988, 0.2261, 0.855], ["O", 0.8266, 0.9531, 0.9052], ["Hf", 0.348, 0.6092, 0.8075], ["O", 0.8026, 0.6338, 0.7686], ["O", 0.9832, 0.3225, 0.8489], ["Hf", 0.2929, 0.7, 0.8729], ["Hf", 0.5446, 0.2951, 0.8666], ["Hf", 0.9393, 0.549, 0.7593], ["O", 0.0534, 0.0521, 0.6709], ["O", 0.1241, 0.3006, 0.9581], ["Hf", 0.6355, 0.1589, 0.9261], ["O", 0.2092, 0.971, 0.9204], ["O", 0.0954, 0.6208, 0.7313], ["O", 0.7985, 0.8696, 0.779], ["Hf", 0.9052, 0.8663, 0.8666], ["O", 0.6062, 0.1174, 0.778], ["O", 0.0349, 0.4917, 0.9565], ["O", 0.0177, 0.5217, 0.6685], ["O", 0.096, 0.3038, 0.9033], ["O", 0.3805, 0.6984, 0.6706], ["O", 0.5113, 0.5098, 0.6705], ["O", 0.1012, 0.9379, 0.8374], ["O", 0.1069, 0.545, 0.8976], ["Hf", 0.0635, 0.2244, 0.6927], ["O", 0.5847, 0.9601, 0.9073], ["Hf", 0.4799, 0.9722, 0.8122], ["O", 0.2636, 0.4123, 0.726], ["O", 0.0737, 0.0315, 0.7796], ["Hf", 0.1021, 0.2306, 0.8607], ["Hf", 0.2574, 0.0312, 0.8793], ["O", 0.8244, 0.3411, 0.7595], ["Hf", 0.7738, 0.2884, 0.8063], ["O", 0.4781, 0.448, 0.9609], ["Hf", 0.1805, 0.2841, 0.7593], ["Hf", 0.9001, 0.3978, 0.8775], ["Hf", 0.5163, 0.176, 0.6917], ["Hf", 0.4794, 0.2003, 0.7613], ["O", 0.8946, 0.1885, 0.6712], ["O", 0.1903, 0.8197, 0.8707], ["O", 0.0781, 0.0588, 0.8838], ["Hf", 0.9469, 0.1435, 0.9294], ["O", 0.673, 0.8642, 0.6704], ["O", 0.2209, 0.4552, 0.7837], ["O", 0.9367, 0.7808, 0.904], ["O", 0.6307, 0.2974, 0.9588], ["O", 0.6486, 0.8133, 0.959], ["O", 0.3542, 0.5557, 0.8505], ["Hf", 0.1838, 0.0117, 0.6987], ["Hf", 0.181, 0.4838, 0.9337], ["O", 0.5052, 0.9888, 0.9587], ["O", 0.8618, 0.1667, 0.7884], ["Hf", 0.8122, 0.8052, 0.936], ["O", 0.5856, 0.4846, 0.8464], ["O", 0.4161, 0.0987, 0.8412], ["Hf", 0.5572, 0.8978, 0.6962], ["O", 0.3025, 0.7849, 0.9165], ["O", 0.3648, 0.0687, 0.7245], ["O", 0.5605, 0.3297, 0.7248], ["O", 0.8086, 0.187, 0.8994], ["O", 0.1181, 0.2058, 0.8156], ["Hf", 0.7822, 0.1504, 0.7443], ["O", 0.9565, 0.9917, 0.9578], ["Hf", 0.0432, 0.7033, 0.8296], ["O", 0.651, 0.3513, 0.6693], ["O", 0.4864, 0.3999, 0.8983], ["O", 0.6222, 0.3534, 0.7945], ["Hf", 0.9186, 0.0427, 0.8037]]}, "definitions": "The barrier for holes is the channel's valence edge less the insulator's, and that for electrons is the insulator's conduction edge less the channel's. By our own rule, the glass's valence edge passes over one filled level for every 20 anions, which in oxides usually puts it 0.2 to 0.7 eV under the highest, and with nitrogen can put it further. Its conduction edge passes over up to as many empty levels that are spread over fewer than ten atoms.", "notes_on_the_results": {"known_limit": "Against 12 measured cases on GaN and SiC, ten of this method's conduction edges were within about 0.8 eV, as often high as low. MgO's was about 3 eV too low, and that of an oxide of Al and Ti 1.5 eV too high. So a change in the barrier for electrons between insulators was no better than predicting none. "}, "run_times": ["r²SCAN and HSE06 on the channel's crystal (4 atoms): 11 s on 16 vCPUs (Intel Xeon).", "melt, quench and vibrations of the glass with PET-MAD, 6 runs (99 atoms): 858 to 1,550 s each on 4 vCPUs (AMD EPYC, Intel Xeon).", "r²SCAN relaxation of the glass in the DFT code, 6 runs (99 atoms): 121 to 575 s each on 16 vCPUs (AMD EPYC, Intel Xeon).", "levels of the glass in the DFT code, once with HSE06 and twice with dielectric-dependent PBE0, 6 runs (99 atoms): 457 to 883 s each on 16 vCPUs (AMD EPYC, Intel Xeon).", "melt and quench of the insulator on the channel with PET-MAD, 10 runs (282 atoms): 801 to 1,648 s each on 16 vCPUs (AMD EPYC, Intel Xeon).", "r²SCAN relaxation of the stack in the DFT code, 10 runs (372 atoms): 366 to 898 s each on 16 vCPUs (AMD EPYC, Intel Xeon)."]}